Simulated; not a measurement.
{"formula": "Zr3TiNb3N8", "space_group": "R-3m", "property": "plasma frequency and Fermi velocity", "method": {"name": "r²SCAN", "program": "The DFT code and BoltzTraP2 26.3.1", "known_error": "In our tests on 28 metals, its plasma frequencies missed the measured ones by 13% in the median and were mostly too high, most of all in the magnets Fe and FeSn, at 1.7 and 2.6 times the measured."}, "notes": ["BoltzTraP2 interpolated the bands from 891 irreducible k-points. The sums over the Fermi surface are at 300 K, without spin–orbit coupling. The plasma frequency is Drude's, unscreened. All electrons are taken to have one mean free path λ, which isn't calculated. Correlations that make electrons heavier are left out."], "values": {"plasma_frequency_eV": 5.1, "rms_fermi_velocity_1e5_m_per_s": 5.38, "resistivity_times_mean_free_path_1e-16_ohm_m2": 11.2, "lowest_plasma_frequency_eV": 4.32, "highest_plasma_frequency_eV": 5.45, "resistivity_times_mean_free_path_along_best_axis_1e-16_ohm_m2": 10.2, "resistivity_times_mean_free_path_along_worst_axis_1e-16_ohm_m2": 14.0}, "structure": {"cell": {"a": 6.236, "c": 15.467}, "sites": [["Zr", "9d", 0.5, 0, 0.5], ["Ti", "3a", 0, 0, 0], ["Nb", "9e", 0.5, 0, 0], ["N", "6c", 0, 0, 0.2511], ["N", "18h", 0.1609, 0.8391, 0.0777]], "relaxed_in": "r²SCAN", "starting_structure": "a calculated one from the Alexandria database"}, "ground_state": {"method": "r²SCAN", "program": "dft", "energy_above_hull_meV_per_atom": 61, "magnetic_order": "none"}, "notes_on_the_results": {"notes": ["The plasma frequency is 5.45 eV in the ab plane and 4.32 along c, with a root mean square of 5.10. On their own k-mesh, these sums have 0.40 states per eV and atom at the Fermi level.", "The resistivity times λ is 10.2 × 10⁻¹⁶ Ω m² in the ab plane and 14.0 along c, with a harmonic mean of 11.2."]}, "run_times": {"this_property": ["r²SCAN single point with band energies, 7 runs (15 atoms, 320 k-points): from 8 s (bands at 49 k-points) to 31 s (bands at 891 k-points) on 16 vCPUs, summing to 1.9 min.", "BoltzTraP2, band interpolation and Boltzmann transport, 4 runs (15 atoms, 7 bands): from 5 s (49 irreducible k-points) to 10 s (891 irreducible k-points) on 4 vCPUs (AMD EPYC), summing to 27 s.", "Together these used 33 vCPU-minutes."]}}